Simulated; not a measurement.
{"material": "amorphous Sb₃₈Te₆₂", "family": "selector and phase-change alloys", "design": {"base": "Sb", "second": "Te", "second_percent": 62, "third": null, "third_percent": 0, "fourth": null, "fourth_percent": 0}, "nominal_atomic_percent": {"Sb": 38.0, "Te": 62.0}, "method": "One cell of this glass, which learned potentials quenched from the melt and DFT then relaxed. One cell's values scatter about the glass's. The melts were cooled under a load, which was chosen to bring six trial glasses near their measured densities. So fast a quench leaves more disorder than a real glass has, and the composition may really crystallise or unmix. The cells were relaxed in r²SCAN+rVV10 at one k-point, without spin, first by VASP and then more tightly by our DFT code, which moved this cell's atoms by up to 0.96 Å. The density, the neighbours, the spectrum and HSE06's levels are our DFT code's, of the cells as it left them. The moduli, the formation energy and any dielectric constant are VASP's, of the cells as VASP had left them. A cell counts as relaxed if no force is over 0.15 eV/Å. A learned potential proposes how the ions follow a strain or a field, and directions in which it slides are pinned. That can leave one cell's modulus a fifth too high. The moduli are Voigt's averages, an upper bound. Neighbours are counted within 0.4 Å of the sum of their covalent radii but not across four-membered rings, and their means are over the atoms. The mean bond length averages each kind of bond's median. The formation energy is from the elements' crystals and molecules, whose runs had their own cutoff and k-meshes, with no correction. The electrons' responses are plain r²SCAN's. The spectrum is our DFT code's, of independent electrons on a 2×2×2 mesh, with the empty bands raised by HSE06's shift. Tauc's line is fitted where α is 100,000 to 400,000 per cm. The index is at 1550 nm, from that spectrum alone. The index leaves out the defects' absorption, below the Tauc gap or under 0.25 eV in r²SCAN. From that cut up to the foot of the range of Tauc's fit, or to 0.2 eV above the cut if that is higher, ε₂ is capped by a curve of Tauc's form, (1 − cut/E)², which is scaled to meet the spectrum there, so that ε₂ falls to zero with no step. That shape is a choice. The cut, and the share of ε₂ that the cap keeps, are the whole glass's. A nearly gapless cell's index can be a fifth from the others'. In plain r²SCAN this cell's gap is 0.49 eV at Γ, but 0.34 eV on the spectrum's mesh, so a gap at Γ overstates its band gap.", "check_against_measurements": {"summary": "Against measurements on chalcogenide films and glasses, this method's mean error, and its root-mean-square error in a change, were: density 3% low and 4% (32 cases, and 1 with no value); Young's modulus 14% low and 20% (32 cases); index 7% high and 11% (18 cases); dielectric constant κ 4% high and 24% (8 cases, and 2 with no value); Tauc gap 22% low and 29% (27 cases). Over amorphous materials of all sorts, they were 1% high and 2% for 50 bond lengths, and 1% high and 13% for 53 coordination numbers. Between like materials the Tauc gap did no better than predicting no change. There were too few cases to judge dielectric constant κ. No formation energy or thermal conductivity was compared. The check didn't have the cap on the spectrum, or our DFT code's relaxation, spectra and levels, so the errors with those are untested.", "properties": {"density": {"bar": "met", "least_change_taken_as_resolved": "10%"}, "Young's modulus": {"bar": "missed, with an error in a change of 20%, against a bar of 13% and 44% for predicting no change", "least_change_taken_as_resolved": "22%"}, "refractive index": {"bar": "missed, with an error in a change of 11%, against a bar of 3.5% and 22% for predicting no change", "least_change_taken_as_resolved": "13%"}, "mean bond length": {"bar": "missed, with an error in a change of 2.7% among films, against a bar of 2% and 22% for predicting no change", "least_change_taken_as_resolved": "4%"}, "mean coordination number": {"bar": "missed, with an error in a change of 13% (15% among films), against a bar of 10% and 69% for predicting no change", "least_change_taken_as_resolved": "17%"}}, "failed": {"Tauc gap, between like materials": "an error in a change of 29%, against a bar of 9% and 24% for predicting no change"}}, "atoms_in_the_cell": {"Sb": 38, "Te": 62}, "density_g_per_cm3": 5.815, "youngs_modulus_gpa": null, "mean_coordination": 2.48, "mean_bond_length_angstrom": 2.871, "formation_energy_ev_per_atom": 0.004, "refractive_index": 4.755, "tauc_gap_ev": 0.781, "bulk_modulus_gpa": null, "shear_modulus_gpa": null, "hse06_gap_between_levels_at_gamma_ev": 0.703, "failures": [], "structure_from_the_learned_potential": {"cubic_cell_side_angstrom": 15.039, "positions_angstrom": {"Sb": [[7.539, 8.233, 0.243], [5.957, 3.998, 10.315], [6.884, 7.55, 3.97], [10.636, 1.084, 2.116], [7.591, 0.616, 11.094], [4.781, 7.196, 8.135], [0.315, 1.662, 10.181], [13.956, 11.863, 8.7], [8.218, 4.304, 13.54], [1.903, 14.91, 12.929], [9.83, 4.707, 2.521], [11.908, 0.892, 12.917], [6.611, 11.695, 4.296], [12.01, 8.491, 13.5], [1.341, 2.849, 2.887], [14.812, 9.351, 5.486], [13.754, 7.998, 9.863], [3.733, 14.974, 9.168], [10.299, 0.986, 5.933], [14.072, 3.276, 7.088], [4.799, 5.754, 5.593], [14.502, 14.443, 5.5], [3.172, 7.412, 11.916], [11.833, 8.634, 3.172], [4.487, 11.138, 1.026], [4.636, 14.768, 1.286], [4.157, 4.281, 0.002], [7.549, 12.5, 8.297], [0.45, 6.073, 0.467], [0.214, 9.962, 13.126], [7.04, 8.646, 11.424], [3.3, 3.446, 6.584], [12.977, 12.099, 0.727], [3.586, 14.701, 4.0], [12.584, 4.153, 11.062], [8.835, 8.996, 7.289], [7.684, 4.205, 6.352], [10.111, 12.473, 12.38]], "Te": [[12.377, 1.641, 9.597], [14.12, 9.484, 1.73], [9.248, 6.418, 5.122], [1.007, 14.738, 2.743], [6.159, 2.026, 8.245], [3.682, 12.69, 13.095], [12.232, 10.042, 11.103], [4.594, 9.57, 10.415], [5.599, 13.421, 10.762], [6.233, 14.156, 5.91], [7.336, 6.189, 8.958], [1.174, 12.355, 14.521], [2.942, 7.753, 4.809], [6.752, 1.608, 1.299], [3.693, 11.517, 3.763], [13.699, 6.844, 4.522], [2.445, 8.8, 14.368], [14.034, 3.821, 1.432], [6.193, 9.421, 6.443], [9.438, 14.347, 9.344], [8.111, 2.043, 4.406], [11.31, 6.738, 1.179], [2.632, 5.503, 2.257], [1.928, 4.835, 13.355], [12.399, 1.927, 4.261], [6.84, 12.707, 1.536], [11.109, 6.409, 9.642], [1.108, 9.878, 10.401], [7.098, 10.561, 13.548], [7.179, 5.379, 1.853], [3.39, 5.11, 9.591], [12.42, 12.344, 3.535], [8.823, 10.357, 9.81], [8.787, 14.651, 13.545], [5.016, 8.37, 1.507], [10.075, 3.285, 7.723], [12.728, 9.585, 7.368], [12.805, 13.381, 12.107], [12.76, 0.144, 0.561], [4.036, 12.778, 7.049], [5.617, 6.412, 13.01], [14.08, 6.729, 12.566], [12.381, 13.864, 7.435], [10.409, 11.223, 14.973], [8.556, 9.531, 2.643], [9.456, 11.549, 6.18], [4.287, 2.536, 4.075], [1.875, 8.537, 7.294], [9.97, 6.967, 12.257], [9.994, 13.657, 3.482], [0.881, 12.158, 6.641], [3.253, 1.994, 11.353], [1.166, 13.838, 10.348], [14.465, 2.243, 12.891], [1.241, 1.027, 7.095], [6.129, 2.205, 13.666], [9.147, 3.317, 11.097], [10.516, 3.471, 14.882], [11.995, 5.345, 6.555], [2.626, 1.867, 0.456], [0.921, 4.736, 5.557], [14.896, 4.724, 9.456]]}}, "structure_relaxed_by_dft": {"cubic_cell_side_angstrom": 15.299, "positions_angstrom": {"Sb": [[7.59, 8.25, 0.064], [5.866, 4.062, 10.431], [6.991, 7.593, 3.8], [11.237, 1.205, 2.389], [7.741, 0.592, 11.485], [5.012, 7.27, 8.119], [0.218, 1.632, 10.259], [14.209, 12.198, 9.114], [8.141, 4.139, 13.789], [1.802, 15.128, 13.272], [10.013, 4.79, 2.648], [12.288, 0.867, 13.404], [6.969, 11.827, 4.549], [11.965, 8.609, 13.654], [1.224, 2.905, 2.967], [0.035, 9.954, 5.807], [13.916, 8.156, 10.003], [4.077, 0.368, 9.481], [10.411, 1.174, 6.15], [14.304, 3.561, 7.193], [4.903, 5.779, 5.611], [14.589, 14.503, 5.908], [3.181, 7.529, 12.04], [12.084, 8.646, 3.069], [4.422, 11.059, 1.399], [4.957, 14.54, 0.887], [3.997, 4.088, 0.079], [7.612, 12.975, 8.458], [0.441, 6.077, 0.381], [0.112, 9.943, 13.226], [7.058, 8.636, 11.51], [3.357, 3.469, 6.63], [13.173, 12.207, 0.731], [3.654, 14.998, 3.714], [12.952, 4.257, 11.296], [8.948, 9.51, 7.492], [8.056, 4.514, 6.429], [10.343, 12.718, 12.528]], "Te": [[12.623, 1.766, 9.835], [14.294, 9.619, 1.605], [9.413, 6.714, 5.164], [0.934, 14.913, 3.204], [6.239, 2.062, 8.426], [3.795, 13.021, 13.41], [12.173, 10.077, 11.214], [4.572, 9.644, 10.627], [5.571, 13.55, 10.692], [6.683, 14.499, 5.666], [7.537, 6.197, 8.977], [1.27, 12.657, 14.729], [3.012, 7.707, 4.815], [6.937, 1.226, 1.353], [4.006, 11.602, 4.105], [14.098, 7.253, 4.66], [2.384, 8.931, 14.475], [14.238, 3.977, 1.511], [6.275, 10.001, 6.69], [9.529, 14.745, 9.596], [8.568, 2.346, 4.335], [11.481, 6.743, 1.095], [2.571, 5.453, 2.239], [1.957, 4.826, 13.532], [12.867, 1.683, 4.742], [6.863, 12.489, 1.329], [11.232, 6.364, 10.005], [1.025, 9.864, 10.526], [7.247, 10.507, 13.672], [7.325, 5.362, 2.001], [3.474, 5.335, 9.5], [12.276, 12.456, 3.438], [8.678, 10.773, 10.025], [9.0, 14.801, 13.822], [5.059, 8.271, 1.362], [10.345, 3.481, 7.813], [13.128, 9.938, 7.561], [13.019, 13.647, 12.409], [13.268, 0.143, 0.731], [4.032, 14.395, 6.481], [5.602, 6.482, 13.113], [14.311, 7.085, 12.803], [12.562, 14.162, 7.963], [10.604, 11.368, 15.077], [8.66, 9.515, 2.426], [9.659, 11.968, 6.324], [4.232, 2.53, 4.064], [2.227, 8.858, 7.26], [10.071, 6.763, 12.52], [10.043, 14.029, 3.104], [1.039, 12.44, 7.21], [3.629, 2.12, 11.669], [1.193, 14.23, 10.632], [14.799, 2.181, 13.122], [0.993, 1.044, 7.245], [6.112, 2.0, 14.061], [9.177, 3.155, 11.381], [10.212, 3.222, 0.119], [12.446, 5.711, 6.405], [2.608, 1.688, 0.703], [1.026, 4.883, 5.753], [15.151, 4.891, 9.649]]}}, "structure_as_vasp_had_left_it": {"cubic_cell_side_angstrom": 15.244, "positions_angstrom": {"Sb": [[7.539, 8.397, 0.196], [5.8, 3.985, 10.496], [6.869, 7.587, 3.877], [10.817, 1.164, 2.212], [7.798, 0.621, 11.435], [5.053, 7.313, 8.244], [0.287, 1.592, 10.131], [14.237, 12.187, 8.827], [8.358, 4.262, 13.717], [1.819, 15.117, 13.121], [9.982, 4.898, 2.646], [12.078, 0.885, 13.305], [7.104, 11.875, 4.609], [12.03, 8.502, 13.482], [1.425, 2.848, 2.896], [15.167, 9.643, 5.67], [13.885, 8.115, 9.897], [4.056, 0.111, 9.491], [10.365, 1.078, 6.082], [14.242, 3.351, 7.014], [4.889, 5.745, 5.692], [14.655, 14.56, 5.592], [3.146, 7.496, 12.115], [12.004, 8.785, 3.205], [4.35, 11.232, 1.412], [4.981, 14.845, 1.032], [4.059, 4.17, 15.109], [7.524, 12.844, 8.56], [0.438, 6.089, 0.402], [0.117, 10.029, 13.153], [7.092, 8.681, 11.586], [3.289, 3.435, 6.65], [13.122, 12.188, 0.812], [3.849, 14.721, 3.852], [12.892, 4.145, 11.103], [8.764, 9.232, 7.511], [7.939, 4.453, 6.477], [10.269, 12.604, 12.578]], "Te": [[12.636, 1.661, 9.58], [14.273, 9.656, 1.748], [9.304, 6.671, 5.212], [1.144, 14.824, 2.956], [6.162, 2.033, 8.456], [3.59, 12.913, 13.555], [12.306, 10.123, 11.165], [4.657, 9.537, 10.464], [5.706, 13.509, 10.952], [6.556, 14.482, 5.95], [7.507, 6.191, 9.16], [0.974, 12.57, 14.568], [3.017, 7.725, 4.893], [6.978, 1.584, 1.518], [3.91, 11.639, 4.202], [13.921, 7.096, 4.623], [2.376, 8.998, 14.459], [14.274, 3.942, 1.512], [6.158, 9.837, 6.511], [9.533, 14.6, 9.54], [8.347, 2.298, 4.474], [11.388, 6.899, 1.203], [2.695, 5.471, 2.107], [1.876, 4.886, 13.405], [12.617, 1.75, 4.431], [6.823, 12.57, 1.43], [11.267, 6.488, 9.635], [1.104, 9.976, 10.483], [7.104, 10.648, 13.715], [7.292, 5.44, 1.945], [3.458, 5.346, 9.57], [12.33, 12.499, 3.561], [8.748, 10.595, 10.01], [8.973, 14.754, 13.826], [5.003, 8.437, 1.449], [10.316, 3.402, 7.784], [13.004, 9.884, 7.448], [12.903, 13.625, 12.29], [12.997, 0.186, 0.69], [4.122, 13.56, 6.995], [5.606, 6.502, 13.209], [14.253, 6.892, 12.61], [12.517, 14.042, 7.548], [10.592, 11.277, 15.129], [8.584, 9.604, 2.655], [9.591, 11.71, 6.377], [4.333, 2.567, 4.124], [1.91, 8.469, 7.36], [10.061, 6.869, 12.2], [9.954, 13.867, 3.317], [1.004, 12.373, 6.8], [3.448, 2.062, 11.672], [1.236, 14.086, 10.501], [14.601, 2.248, 12.945], [1.103, 1.056, 7.177], [6.401, 2.106, 14.053], [9.329, 3.182, 11.32], [10.608, 3.569, 0.002], [12.241, 5.52, 6.412], [2.684, 1.73, 0.51], [0.995, 4.783, 5.574], [15.091, 4.767, 9.406]]}}, "notes_on_the_results": {"why_null": "Values of youngs_modulus_gpa, bulk_modulus_gpa and shear_modulus_gpa that aren't known to be sound are left out."}, "run_times": ["melt and quench on a learned NEP in LAMMPS, and an anneal on PET-MAD-S 1.6, 6 runs (100 atoms): 1,080 to 1,484 s each on 4 vCPUs (AMD EPYC).", "r²SCAN+rVV10 relaxation in our DFT code, 6 runs (100 atoms): 69 to 336 s each on 8 vCPUs (AMD EPYC, Intel Xeon).", "r²SCAN optical spectrum and HSE06 levels in our DFT code, 6 runs (100 atoms): 127 to 329 s each on 16 vCPUs (AMD EPYC, Intel Xeon)."]}